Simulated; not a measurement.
{"formula": "K3La2YSe6", "space_group": "C2/m", "property": "Bader charges", "method": {"name": "r²SCAN+rVV10, with Bader's analysis of the density", "program": "our DFT code", "known_error": "In our tests on over 100 crystals, our DFT code's and VASP's mean charges of an element differed by 0.01 e in the median, and by about 0.3 e at most, in perchlorates, where our DFT code's match a calculation with all the electrons."}, "notes": ["A Bader charge is not an oxidation state: in a salt it's usually smaller, and in an alloy it also counts how the atoms share the space.", "Our own script averages the atoms' charges, and gives any maximum of the density on a bond between two like atoms of a non-metal or metalloid to those atoms.", "The remaining notes are on the crystal's structure and ground state.", "The gap in r²SCAN+rVV10 is typically 20 to 30% too narrow, by our tests."], "structure": {"cell": {"a": 7.512, "b": 13.01, "c": 7.953, "beta": 108.38}, "sites": [["K", "2a", 0, 0, 0], ["K", "4g", 0, 0.3315, 0], ["La", "4h", 0, 0.1665, 0.5], ["Y", "2d", 0, 0.5, 0.5], ["Se", "4i", 0.2495, 0, 0.7131], ["Se", "8j", 0.2319, 0.3391, 0.713]], "relaxed_in": "r²SCAN+rVV10", "starting_structure": "a calculated one from the Alexandria database"}, "values": {"mean_charges_e": {"K": 0.8, "La": 1.85, "Y": 1.98, "Se": -1.35}, "mean_basin_volumes_Å3": {"K": 21.6, "La": 22.2, "Y": 15.6, "Se": 40.6}}, "ground_state": {"method": "r²SCAN+rVV10", "program": "our DFT code", "energy_above_hull_meV_per_atom": 6, "magnetic_order": "none"}, "run_times": {"this_property": ["Our DFT code, r²SCAN+rVV10 single point with Bader charges (12 atoms, 5×5×5 k-mesh): 22 s on 16 vCPUs (Intel Xeon)."]}}